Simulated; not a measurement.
{"formula": "La3CuSnSe7", "space_group": "P6_3", "property": "Seebeck coefficient against doping and temperature", "of": {"carriers": "electrons"}, "method": {"name": "Boltzmann equation at a constant relaxation time, on r²SCAN's bands with spin–orbit coupling and without rVV10", "program": "The DFT code and BoltzTraP2 26.3.1", "known_error": "In our only tests with gaps over 1 eV in r²SCAN, on three oxides and TiCoSb, whose gaps reach 2.2 eV, it fell short of all 14 measured coefficients, typically by a third. Our checks add no k-points between the lines that a note describes, so a value can occasionally be off by several times what they show, above all where many bands cross near an edge, as in a supercell."}, "notes": ["Each mass is that of one parabolic band with as many electrons and the same conductivity or Seebeck coefficient.", "The values without an axis are for grains of all orientations side by side.", "While one sign of carrier conducts, the coefficient depends on how the relaxation time changes with energy, and not on its length. The second set of values has scattering in proportion to the density of states, which in doped crystals missed measurements by more, nearly always falling short, and sometimes had the wrong sign.", "The highest power factor is sought among the dopings of 10¹⁷ to 10²¹ per cm³ that give the coefficient the carriers' own sign, and leave the Fermi level within 0.5 eV of the gap.", "Doping only moves the Fermi level in the static crystal's bands, which is crude at 10²¹ per cm³. Phonon drag and polarons are left out, and whether the crystal can be so doped or so heated isn't calculated.", "The remaining notes are on the crystal's structure and ground state.", "r²SCAN+rVV10 puts Cu's and Ag's filled d levels too high, so such a compound's gap is typically 0.6 to 1.1 eV too narrow, and can close."], "structure": {"cell": {"a": 10.719, "c": 6.313}, "sites": [["La", "6c", 0.1372, 0.3561, 0], ["Cu", "2a", 0, 0, 0.4624], ["Sn", "2b", "1/3", "2/3", 0.5805], ["Se", "2b", "1/3", "2/3", 0.1865], ["Se", "6c", 0.0858, 0.5702, 0.7452], ["Se", "6c", 0.099, 0.2532, 0.475]], "relaxed_in": "r²SCAN+rVV10", "starting_structure": "a calculated one from the Materials Project"}, "values": {"net_doping_per_cm3": [1e+18, 1e+19, 1e+20, 1e+21], "seebeck_coefficient_microvolt_per_K": {"300 K": [-524, -328, -154, -30], "600 K": [-623, -425, -234, -66], "900 K": [-671, -474, -278, -95]}, "seebeck_coefficient_with_scattering_by_density_of_states_microvolt_per_K": {"300 K": [-464, -268, -95, 12], "600 K": [-555, -358, -168, -18], "900 K": [-611, -413, -218, -50]}, "seebeck_coefficient_by_axis_microvolt_per_K": {"a": {"300 K": [-522, -326, -147, -15], "600 K": [-608, -410, -217, -42], "900 K": [-653, -455, -259, -76]}, "c": {"300 K": [-526, -330, -160, -39], "600 K": [-634, -436, -245, -79], "900 K": [-683, -485, -289, -105]}}, "conductivity_over_relaxation_time_1e18_per_ohm_m_s": {"300 K": [0.036, 0.35, 3.3, 21], "600 K": [0.028, 0.28, 2.7, 17], "900 K": [0.022, 0.22, 2.1, 14]}, "conductivity_over_relaxation_time_by_axis_1e18_per_ohm_m_s": {"a": {"300 K": [0.024, 0.24, 2.2, 11], "600 K": [0.018, 0.18, 1.7, 8.9], "900 K": [0.013, 0.13, 1.2, 7.2]}, "c": {"300 K": [0.059, 0.58, 5.4, 40], "600 K": [0.049, 0.49, 4.7, 34], "900 K": [0.039, 0.39, 3.8, 29]}}, "undoped_seebeck_coefficient_microvolt_per_K": {"900 K": -245}, "undoped_seebeck_coefficient_with_scattering_by_density_of_states_microvolt_per_K": {"900 K": -295}, "undoped_seebeck_coefficient_by_axis_microvolt_per_K": {"a": {"900 K": null}, "c": {"900 K": -642}}, "undoped_conductivity_over_relaxation_time_1e18_per_ohm_m_s": {"900 K": 0.00062}, "undoped_conductivity_over_relaxation_time_by_axis_1e18_per_ohm_m_s": {"a": {"900 K": 0.0005}, "c": {"900 K": 0.00087}}, "undoped_carriers_of_each_sign_per_cm3": {"900 K": 1.8e+16}, "fermi_level_above_the_conduction_band_bottom_eV": {"300 K": [-0.09, -0.03, 0.05, 0.2], "600 K": [-0.25, -0.13, 0.0, 0.18], "900 K": [-0.44, -0.26, -0.07, 0.16]}, "conductivity_mass_in_electron_masses": {"300 K": [0.79, 0.79, 0.86, 1.4], "600 K": [0.99, 1.0, 1.1, 1.6], "900 K": [1.3, 1.3, 1.4, 1.9]}, "seebeck_mass_in_electron_masses": {"300 K": [1.3, 1.3, 1.4, 1.0], "600 K": [1.4, 1.4, 1.4, 1.1], "900 K": [1.3, 1.3, 1.3, 1.1]}, "highest_power_factor_over_relaxation_time_1e10_W_per_m_K2_s": {"300 K": 8.2, "600 K": 17, "900 K": 20}, "doping_at_that_power_factor_per_cm3": {"300 K": 2e+20, "600 K": 2e+20, "900 K": 3e+20}, "seebeck_coefficient_at_that_power_factor_microvolt_per_K": {"300 K": -113, "600 K": -169, "900 K": -184}, "gap_of_these_bands_eV": 1.51}, "ground_state": {"method": "r²SCAN+rVV10", "program": "dft", "energy_above_hull_meV_per_atom": 0, "magnetic_order": "none"}, "notes_on_the_results": {"notes": ["The bands have a gap of 1.51 eV, against a gap of 1.59 eV without spin–orbit coupling. r²SCAN puts empty f bands too low and filled ones too high, so these results would be unreliable if the narrow f bands of La lay near a band edge, which this calculation doesn't tell.", "Within 0.3 eV of their bottom, the conduction bands have minima at a point near k = (0, 0, 0.33) (2 valleys) and at L (one valley, in one spin–orbit branch, 0.24 eV higher). Here k is in the reciprocal axes of the conventional cell. Valleys with a barrier of under 15 meV between them count as one. Where the coupling parts the spins, a valley that is named for a point may lie beside it. Where two bands cross, the interpolation can make the crossing look like a valley.", "The sums count the calculated bands' states within 1.2 eV of the band edges, with BoltzTraP2's limit on the Fermi function's argument (fd._FD_XMAX) set to 60. For the second set, our script finds the mean squared velocity at each energy in bins of 0.005 meV, on up to eight randomly shifted k-meshes.", "BoltzTraP2 interpolated the bands from 436 k-points that symmetry leaves distinct, and misses further points near the edges by about 2 meV. The crystal's lattice planes lie up to 9.3 Å apart, so each k-point near a band edge was put on a line of 16 across the zone, at right angles to those planes. As a check, the sums were repeated with lines of half as many, with other random shifts. That changes the given tables of Seebeck coefficients and conductivities by 4% or less, with a coefficient's size taken as at least 86 μV/K and at most 500. Any that it changes by over 5%, or doesn't give, is null, as is an axis's coefficient wherever its conductivity is. So is any mass or power factor that rests on one, or itself changes by over 10%, or whose best doping isn't settled.", "The undoped values hang on the gap, and the coefficient above all on the assumption that electrons and holes have the same relaxation time. At 900 K they hold only for a perfect crystal, since a real one's defects can outnumber so few carriers. At 300 and 600 K so few carriers cross the gap that they aren't given."]}, "run_times": {"this_property": ["r²SCAN single point, 2 runs (24 atoms): 25 s (36 k-points) and 38 s (96 k-points) on 4 vCPUs (Intel Xeon 6975P-C).", "r²SCAN single point with band energies, 2 runs (24 atoms, 36 k-points): 56 s (bands at 18 k-points) and 82 s (bands at 38 k-points) on 4 vCPUs (AMD EPYC 9R45).", "r²SCAN+SOC single point with band energies, 3 runs (24 atoms, 36 k-points): from 2.3 min (bands at 78 k-points) to 2.5 min (bands at 80 k-points) on 16 vCPUs, summing to 7.1 min.", "r²SCAN+SOC single point with band energies, 3 runs (24 atoms, 36 k-points, bands at 100 k-points): 8.3 to 46 min each on 16 vCPUs (Intel Xeon), summing to 71 min.", "BoltzTraP2, band interpolation and Boltzmann transport, 2 runs (24 atoms, 48 bands): 21 s (309 irreducible k-points) and 23 s (436 irreducible k-points) on 4 vCPUs (AMD EPYC).", "BoltzTraP2, band interpolation and search for valleys (24 atoms, 48 bands, 142 irreducible k-points): 2 s on 4 vCPUs (Intel Xeon).", "Together these used 21 vCPU-hours."]}}